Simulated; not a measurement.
{"formula": "LaPt2", "space_group": "Fd-3m", "property": "relaxed structure and ground state", "method": {"name": "PBE+D3", "program": "dft", "in_general": "The crystal is relaxed with density functional theory in a plane-wave PAW code, using PBE+D3, with spin. That is PBE, a GGA functional, with the D3(BJ) correction for dispersion forces. DFT starts from a learned potential's guess (PET-MAD or PET-OMat) where that lies near the starting structure, and from the starting structure too where the guess goes far. A few collinear magnetic orders are tried wherever a moment survives, and the relaxation keeps the starting symmetry unless such an order lowers it. All this is at 0 K, for perfectly ordered crystals, without zero-point energy, spin–orbit coupling or a Hubbard U."}, "values": {"volume_Å3_per_atom": 19.55, "density_g_per_cm3": 14.98, "formation_energy_eV_per_atom": -1.066, "band_gap_eV": 0.0, "magnetic_order": "none"}, "structure": {"origin_choice": 2, "cell": {"a": 7.77}, "sites": [["La", "8a", 0.125, 0.125, 0.125], ["Pt", "16d", 0.5, 0.5, 0.5]], "relaxed_in": "PBE+D3", "starting_structure": "a measured one from the Crystallography Open Database", "before_relaxation": {"space_group": "Fd-3m", "origin_choice": 2, "cell": {"a": 7.781}, "sites": [["La", "8a", 0.125, 0.125, 0.125], ["Pt", "16d", 0.5, 0.5, 0.5]]}}, "measured": ["Measured at an unlisted temperature: a = 7.781 Å (Erdmann and Keller, Journal of Solid State Chemistry 7, 40, 1973; COD 1523578). The relaxed volume is 0.4% smaller."], "notes_on_the_results": {"notes": ["Relaxed LaPt₂: space group Fd-3m, 6 atoms in the primitive cell, 19.55 Å³ per atom, 14.98 g/cm³", "Neighbours: La has 12 Pt at 3.22 Å and 4 La at 3.36 Å. Pt has 6 Pt at 2.75 Å and 6 La at 3.22 Å [icosahedron].", "Formation energy: −1.066 eV per atom, from double hcp La (space group P6_3/mmc) and fcc Pt (space group Fm-3m).", "Magnetism: no moments. No lower state came from starting with parallel spins.", "Band gap (PBE+D3): none, so it is a metal. The density of states at the Fermi level, averaged over about 0.1 eV, is 0.32 per eV per atom."]}, "run_times": {"this_calculation": ["PBE+D3 single point, 5 runs (6 atoms): from 3 s (7×7×7 k-mesh, spin-polarised, light settings) to 4 s (9×9×9 k-mesh) on 4 vCPUs (AMD EPYC), summing to 17 s.", "PBE+D3 relaxation (6 atoms, 7×7×7 k-mesh, 5 steps): 6 s on 4 vCPUs (AMD EPYC).", "PBE+D3 single point with band energies (6 atoms, 7×7×7 k-mesh, bands at 72 k-points): 10 s on 4 vCPUs (AMD EPYC).", "s-dftd3, D3 dispersion energies at several volumes (6 atoms): 1 s on 4 vCPUs (AMD EPYC).", "Together these used 2.3 vCPU-minutes."]}}